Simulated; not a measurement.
{"reaction": "HfF4(py) → HfF4 + pyridine", "what": "Loss of py from tetrafluoro(pyridine)hafnium as a neutral molecule, in the gas", "ligands": {"py": "pyridine"}, "about": "Each species is calculated as one uncharged molecule in vacuum, in its lowest form found, whatever its form in a real solid, liquid or vapour. Molecules are chosen to fill series, and some have never been made.", "series": ["Loss of py from MF4(py) as a neutral molecule, in the gas", "Loss of L from HfF4L as a neutral molecule, in the gas", "Loss of py from Hf(py)Z4 as a neutral molecule, in the gas"], "method": {"program": "The DFT code, in Gaussian basis sets, with all electrons and scalar relativity (X2C).", "structures": "Shapes, conformers and spins were searched with the learned potential OrbMol-v2. The lowest few of each spin were then relaxed in PBE0-D3(BJ), which also gave the harmonic vibrations. That used x2c-TZVPPall on C and H, and the energies' basis on other atoms.", "energies": "Single points on those structures, each with a search for lower electronic states, in x2c-TZVPPall (quadruple zeta from K on) with added diffuse functions, and with no counterpoise correction. Open shells are unrestricted, and so is a singlet where that lowers it. Each species has the spin that is lowest in ωB97M-V, which is the main method. ωB97M(2) is a double hybrid.", "CCSD(T)": "On restricted Hartree–Fock orbitals, in x2c-TZVPPall, plus MP2's change on going to x2c-QZVPPall with added diffuse functions. Hf to Hg instead have cc-pwCVTZ-PP and cc-pwCVQZ-PP, with core potentials. The valence is correlated, with any shells just under it, and the rest is frozen. It isn't extrapolated to a complete basis.", "thermal_terms": "An ideal gas at 1 bar, of rigid rotors with PBE0-D3(BJ)'s unscaled harmonic vibrations. The entropy of modes under about 100 cm⁻¹ is damped by Grimme's formula. Only one conformer counts, so entropies and free energies of floppy molecules are rough. All the methods share these terms, and the spin–orbit shift.", "charges_and_bond_orders": "Intrinsic charges and spin populations come from the DFT code's own form of intrinsic atomic orbitals, and bond orders are Wiberg–Mayer indices in similar orbitals.", "spin_orbit_coupling": "Its shift is that of self-consistent two-component PBE0, in a triple-zeta basis with spin–orbit core potentials on heavy atoms. A light degenerate radical has its first-order lowering instead, and a free F, Cl or Br atom has its hydride's shift plus that lowering (an atom's from the DFT code's built-in PBE atom)."}, "check_against_measurements": "This reaction counts as unchecked, as the check had too few cases like it. On 25 measured binding enthalpies of neutral ligands (mostly CO on transition metals, and amines and ethers on group 13), ωB97M-V is off by a mean of 13 kJ/mol (12%), and misses the marks that were set beforehand.", "check_of_the_search": "Of 139 random reactions that were searched again, with 2.5 times the effort and other random starts, 0 of 263 species and 2 of 32 saddles came out over 4 kJ/mol lower. The largest fall in a barrier was 41 kJ/mol (13%). The reaction enthalpies moved by a mean of 0.1 kJ/mol (0.04%). That leaves out 1 whose repeat hadn't ended.", "products_less_reactants": {"enthalpy_at_298_K_kJ_per_mol": {"ωB97M-V": 108.9, "PBE0-D3(BJ)": 102.7, "r²SCAN-D4": 105.7, "ωB97M(2)": 111.8, "CCSD(T)": 110.1}, "agreement": "The 5 values agree on its sign. They span 9 kJ/mol, or 8% of ωB97M-V's.", "its_parts_kJ_per_mol": {"ωB97M-V electronic energy": 115.9, "spin–orbit shift": -0.1, "PBE0-D3(BJ) zero-point energy": -5.6, "heating to 298 K": -1.3}, "PBE0-D3(BJ)_entropy_at_298_K_J_per_mol_K": 146, "ωB97M-V_Gibbs_energy_at_1_bar_kJ_per_mol": {"298 K": 65, "500 K": 34, "700 K": 2}, "D3(BJ)_dispersion's_part_of_PBE0's_value_kJ_per_mol": 11.6}, "the_broken_bond_in_PBE0-D3(BJ)": {"ligand": "py", "distances_Å": {"Hf–N": 2.411}, "bond_order": 0.31, "relaxed_force_constant_N_per_m": 91, "ligand's_intrinsic_charge_e": 0.19, "ligand's_Bader_charge_e": 0.09, "electronic_energy_to_part_the_unrelaxed_fragments_kJ_per_mol": 140, "their_relaxation_afterwards_kJ_per_mol": {"the rest": -29, "the ligand": -1}}, "ceilings_on_the_rate": {"method": "A rough ceiling, as no path was searched: the equilibrium constant, times the rate at which the two products would rejoin if every collision of hard spheres 5 Å across did so, and at most kT/h. A barrier to rejoining, a change of spin or the need to line up makes the real rate lower, perhaps by powers of ten. It's the forward rate alone, in the high-pressure limit, so a small molecule at a reactor's pressure can be far slower, and a surface far faster. The rates aren't checked against measurements, and an error of 10 kJ/mol changes one 8-fold at 300 °C. The methods share their entropies, whose error can be tenfold too, and isn't in the spread.", "200 °C": {"log10_of_the_rate_per_s": {"ωB97M-V": 5.5, "PBE0-D3(BJ)": 6.2, "r²SCAN-D4": 5.9, "ωB97M(2)": 5.2, "CCSD(T)": 5.4}, "spread_across_methods_in_powers_of_ten": 1.0, "in_ωB97M-V": {"set_by": "the products' parting", "ΔH_kJ_per_mol": 106, "log10_of_the_prefactor_of_exp(−ΔH/RT)_per_s": 17.2}}, "300 °C": {"log10_of_the_rate_per_s": {"ωB97M-V": 7.6, "PBE0-D3(BJ)": 8.2, "r²SCAN-D4": 7.9, "ωB97M(2)": 7.4, "CCSD(T)": 7.5}, "spread_across_methods_in_powers_of_ten": 0.8, "in_ωB97M-V": {"set_by": "the products' parting", "ΔH_kJ_per_mol": 105, "log10_of_the_prefactor_of_exp(−ΔH/RT)_per_s": 17.2}}, "400 °C": {"log10_of_the_rate_per_s": {"ωB97M-V": 9.1, "PBE0-D3(BJ)": 9.6, "r²SCAN-D4": 9.4, "ωB97M(2)": 8.9, "CCSD(T)": 9.0}, "spread_across_methods_in_powers_of_ten": 0.7, "in_ωB97M-V": {"set_by": "the products' parting", "ΔH_kJ_per_mol": 103, "log10_of_the_prefactor_of_exp(−ΔH/RT)_per_s": 17.1}}}, "species": [{"species": "HfF4(py)", "name": "tetrafluoro(pyridine)hafnium", "formula": "C5H5F4HfN", "spin": "singlet", "starts_relaxed": {"by the learned potential": 40, "by DFT, until clearly higher": 1}, "in_PBE0-D3(BJ)": {"bonds_to_the_centre": [{"ligand": "F", "count": 3, "distances_Å": {"Hf–F": 1.915}, "bond_order": 0.77, "relaxed_force_constant_N_per_m": 361, "ligand's_intrinsic_charge_e": -0.53}, {"ligand": "F", "count": 1, "distances_Å": {"Hf–F": 1.904}, "bond_order": 0.81, "relaxed_force_constant_N_per_m": 392, "ligand's_intrinsic_charge_e": -0.52}, {"ligand": "py", "count": 1, "distances_Å": {"Hf–N": 2.411}, "bond_order": 0.31, "relaxed_force_constant_N_per_m": 91, "ligand's_intrinsic_charge_e": 0.19}], "angles_degrees": {"F–Hf–F": [98, 101, 115, 116, 122], "F–Hf–N": [80, 83, 176]}, "centre's_charge_e": {"intrinsic": 1.9, "Bader": 2.82}, "dipole_moment_D": 7.66, "highest_filled_level_eV": -8.7, "orbital_gap_eV": 6.55, "zero_point_energy_kJ_per_mol": 260.8, "entropy_at_298_K_J_per_mol_K": 463, "strongest_harmonic_infrared_bands_[cm⁻¹,km/mol]": [[213, 43], [612, 274], [628, 155], [642, 58], [720, 65]], "atoms_Å": "Hf 0.000 0.000 0.000; F -0.966 1.377 -0.916; F -0.848 -1.704 0.021; F 1.148 0.381 1.487; F 1.353 -0.300 -1.311; C -1.392 0.360 2.976; C -2.349 0.556 3.954; C -3.622 0.943 3.573; C -3.890 1.124 2.226; C -2.877 0.909 1.312; N -1.650 0.530 1.677; H -0.379 0.071 3.224; H -2.091 0.408 4.994; H -4.394 1.105 4.315; H -4.868 1.431 1.882; H -3.034 1.055 0.251"}}, {"species": "HfF4", "name": "hafnium tetrafluoride", "formula": "F4Hf", "spin": "singlet", "starts_relaxed": {"by the learned potential": 16, "by DFT, until clearly higher": 3}, "in_PBE0-D3(BJ)": {"bonds_to_the_centre": [{"ligand": "F", "count": 4, "distances_Å": {"Hf–F": 1.887}, "bond_order": 0.84, "relaxed_force_constant_N_per_m": 435, "ligand's_intrinsic_charge_e": -0.5}], "angles_degrees": {"F–Hf–F": [109, 110]}, "centre's_charge_e": {"intrinsic": 1.99, "Bader": 2.82}, "dipole_moment_D": 0.0, "highest_filled_level_eV": -12.18, "orbital_gap_eV": 11.22, "zero_point_energy_kJ_per_mol": 21.0, "entropy_at_298_K_J_per_mol_K": 327, "strongest_harmonic_infrared_bands_[cm⁻¹,km/mol]": [[166, 71], [661, 463]], "atoms_Å": "Hf 0.000 0.000 0.000; F 1.370 -1.040 -0.776; F 0.581 1.788 0.159; F -0.416 -0.680 1.710; F -1.536 -0.066 -1.095"}}, {"species": "pyridine", "name": "pyridine", "formula": "C5H5N", "smiles": "c1ccncc1", "spin": "singlet"}], "run_times": ["search over shapes, conformers and spins, with the learned potential OrbMol-v2, 3 runs (5 to 16 atoms): 12 to 110 s each on 4 vCPUs (AMD EPYC).", "PBE0-D3(BJ) relaxations and vibrations, in the DFT code (16 atoms): 351 s on 8 vCPUs (AMD EPYC).", "single points in four functionals, with PBE0's charges and bond orders, in the DFT code (16 atoms): 218 s on 8 vCPUs (AMD EPYC).", "PBE0-D3(BJ) relaxations and vibrations, in the DFT code, 2 runs (5 to 11 atoms): 23 to 334 s each on 4 vCPUs (AMD EPYC).", "single points in four functionals, with PBE0's charges and bond orders, in the DFT code, 2 runs (5 to 11 atoms): 33 to 44 s each on 4 vCPUs (AMD EPYC).", "PBE0 single points without and with spin–orbit coupling, in the DFT code (16 atoms): 18 s on 8 vCPUs (AMD EPYC).", "CCSD(T) in a triple-zeta basis, and MP2 in a quadruple-zeta one, in the DFT code (16 atoms): 1,188 s on 32 vCPUs (Intel Xeon).", "PBE0 single points without and with spin–orbit coupling, in the DFT code, 2 runs (5 to 11 atoms): 4 to 5 s each on 4 vCPUs (AMD EPYC).", "CCSD(T) in a triple-zeta basis, and MP2 in a quadruple-zeta one, in the DFT code (5 atoms): 28 s on 8 vCPUs (AMD EPYC).", "CCSD(T) in a triple-zeta basis, and MP2 in a quadruple-zeta one, in the DFT code (11 atoms): 17 s on 16 vCPUs (AMD EPYC).", "PBE0-D3(BJ) single points of the two unrelaxed fragments, in the DFT code (5 atoms): 10 s on 8 vCPUs (AMD EPYC)."]}